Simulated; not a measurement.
{"material": "amorphous Si₄₂Al₃₁B₁₆Mg₁₁ oxide", "nominal_atomic_percent": {"Al": 11.68, "B": 6.03, "Mg": 4.14, "O": 62.34, "Si": 15.82}, "how_its_cells_were_made": "The learned potential PET-MAD-S 1.6 cooled 6 melts of about 101 atoms (starting temperature 4000 to 4400 K) at 110 to 120 K/ps, with its pressure corrected to DFT's, to 45% of their starting temperature, and then to 300 K in a few ps. VASP, in r²SCAN+rVV10 without spin, then relaxed each glass's atoms and volume at 0 K. Springs kept the hot anions from pairing. So fast a quench leaves more disorder than a real glass has, and the composition may really crystallise or unmix.", "cell": "Number 4 of 6. One cell's values scatter about the glass's.", "atoms_in_the_cell": {"Al": 12, "B": 6, "Mg": 5, "O": 64, "Si": 16}, "structure": {"method": "A learned potential's quench, last relaxed in r²SCAN+rVV10 by our DFT code.", "cubic_cell_side_angstrom": 10.947, "positions_angstrom": {"Al": [[2.3, 1.08, 3.26], [3.31, 9.38, 3.74], [9.45, 6.9, 4.2], [6.68, 7.56, 4.37], [0.48, 3.52, 3.5], [5.2, 6.11, 0.93], [7.01, 10.79, 4.58], [4.28, 0.68, 5.65], [2.25, 2.38, 6.28], [2.9, 4.37, 8.62], [9.3, 3.59, 0.86], [7.32, 0.86, 1.94]], "B": [[4.62, 0.07, 2.37], [0.49, 3.95, 10.09], [0.49, 6.15, 2.21], [2.63, 8.99, 8.04], [1.26, 7.04, 7.13], [8.01, 5.55, 5.71]], "Mg": [[6.86, 0.5, 7.37], [0.54, 8.87, 3.38], [2.9, 4.15, 2.18], [1.89, 2.18, 0.25], [6.3, 9.03, 1.91]], "O": [[9.29, 5.53, 5.24], [3.73, 8.28, 8.46], [3.62, 3.27, 0.62], [7.36, 10.4, 0.85], [10.58, 1.85, 4.35], [10.78, 6.99, 3.09], [8.55, 1.94, 1.44], [7.9, 10.19, 6.07], [9.78, 8.53, 4.85], [1.37, 0.41, 0.39], [6.01, 0.92, 5.57], [5.29, 10.9, 8.28], [10.42, 10.76, 5.96], [0.12, 6.36, 7.45], [4.57, 6.63, 10.39], [8.95, 2.01, 6.4], [6.3, 4.93, 1.66], [2.58, 10.33, 8.29], [5.88, 0.5, 2.76], [9.6, 8.82, 7.53], [4.08, 10.0, 5.13], [3.67, 0.96, 2.2], [9.45, 4.2, 7.72], [3.31, 5.2, 4.34], [3.53, 1.43, 7.16], [1.64, 3.47, 9.49], [7.17, 2.64, 8.07], [1.99, 6.5, 6.08], [1.05, 5.0, 2.63], [2.26, 8.05, 10.54], [7.32, 6.74, 5.75], [8.13, 9.02, 9.67], [0.69, 6.54, 0.93], [2.58, 7.77, 3.58], [1.53, 8.34, 7.51], [3.61, 1.36, 9.84], [7.92, 6.73, 3.24], [9.81, 10.7, 10.78], [2.53, 6.02, 8.84], [0.05, 3.28, 0.24], [7.43, 4.36, 6.12], [6.92, 9.19, 3.81], [8.44, 3.34, 10.26], [10.62, 8.1, 9.9], [8.88, 5.31, 1.23], [1.83, 10.34, 3.53], [0.69, 1.93, 6.81], [1.67, 2.57, 2.59], [6.02, 2.25, 10.59], [10.8, 5.08, 9.7], [4.44, 3.76, 9.11], [8.22, 0.83, 3.57], [4.43, 9.64, 2.32], [8.85, 6.6, 8.74], [1.17, 3.94, 5.08], [10.44, 0.38, 2.31], [2.81, 4.06, 6.83], [0.37, 9.1, 1.28], [6.64, 7.26, 1.15], [3.77, 5.97, 1.99], [5.08, 7.18, 3.91], [7.81, 0.71, 9.46], [9.88, 3.27, 2.68], [2.99, 1.67, 4.81]], "Si": [[10.03, 5.54, 8.38], [9.39, 9.52, 6.11], [7.54, 5.98, 1.78], [2.26, 5.01, 5.58], [3.32, 7.2, 9.6], [10.41, 1.42, 5.94], [9.3, 8.14, 8.96], [7.39, 2.33, 9.69], [0.07, 10.71, 0.9], [3.68, 6.58, 3.49], [3.81, 0.46, 8.48], [8.26, 3.34, 7.06], [0.75, 7.94, 0.14], [8.27, 10.43, 10.43], [4.47, 2.71, 10.31], [9.56, 1.63, 2.93]]}}, "density": {"method": "The volume that VASP's r²SCAN+rVV10 gave after the learned potential's quench.", "known_error": "It was 4% from the measured density (root mean square) in 45 oxide glasses and dense films.", "g_per_cm3": 2.51}, "thermal_conductivity": {"method": "Calculated by the harmonic theory of Allen and Feldman, in r²SCAN+rVV10 without spin, by our plane-wave PAW DFT code. That relaxed the cell's atoms again at its volume, to 0.003 eV/Å, and found its force constants by perturbation theory, at 500 eV and Γ. They were interpolated to 4×4×4 wavevectors, with the long-ranged forces of the Born charges. A mode's diffusivity sums its couplings to the others by the heat flux, and we gave that sum's delta function a Gaussian's standard deviation of 1.5 meV, which is four spacings of the lower half of the modes. The modes have Bose–Einstein statistics, and the structure is frozen at every temperature. Anharmonicity, the long free paths of sound waves, any electrons' heat and a film's interfaces are left out.", "known_error": "It usually reads low, and it failed its check on films. For about 55 bulk oxide glasses at room temperature, it gave a median 0.8 of the measured value, and 0.65 to 1.1 for eight in ten. About a quarter of those were measured as diffusivities, which we multiplied by our own heat capacities. For 19 oxide and nitride films the median was 0.8 too, but that range was 0.5 to 1.6, and it predicted the changes between one laboratory's films no better than assuming none. In–Zn and In–Ga–Zn oxides read 0.45 to 0.75, and no oxide of Hf or Zr could be checked. Other temperatures are nearly unchecked, and the cold values can be much lower still, as Si₃N₄'s was at 100 K.", "at_300_k_w_per_m_k": 0.971, "along_x_y_and_z_at_300_k_w_per_m_k": [0.902, 1.12, 0.892], "by_temperature_w_per_m_k": {"100 K": 0.455, "150 K": 0.652, "200 K": 0.793, "250 K": 0.895, "300 K": 0.971, "400 K": 1.07, "500 K": 1.13, "600 K": 1.17}}, "dielectric_response": {"method": "Perturbation theory in r²SCAN+rVV10 by our DFT code, on a shifted 2×2×2 mesh, with the ions' part from the harmonic modes at Γ. One soft mode can dominate that part in a cell.", "known_error": "These weren't themselves checked against measurements. In 356 oxide cells both constants were a median 2% above those of a method in VASP, whose static constant erred by about 25% against measured oxides. That one was 1.6 to 1.8 times too high for five of nine films with much La or Zr, and only 0.4 to 0.6 of the four highest measured constants, those of Nb₂O₅, SrTa₂O₆, LaLuO₃ and a bismuth borate.", "electronic_dielectric_constant": 2.39, "static_dielectric_constant": 6.49, "mean_born_charges_e": {"Al": 2.65, "B": 2.19, "Mg": 2.06, "O": -1.66, "Si": 3.19}}, "run_times": ["r²SCAN+rVV10 relaxation, perturbation theory with a field and Allen–Feldman sums in our DFT code (103 atoms): 398 s on 16 vCPUs (AMD EPYC)."]}